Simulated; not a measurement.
{"formula": "F", "space_group": "Cmce", "property": "orbital make-up of the electronic states", "method": {"name": "r²SCAN+rVV10, with Löwdin's projections of the states", "program": "our DFT code", "known_error": "In our tests on 61 crystals, our DFT code and VASP agreed within 0.05 eV on a centre and 1 point on a share nine times in ten, but another choice of orbitals often changes a share by 10 to 60% of itself, and typically moves a centre by 0.1 eV, or by 0.3 for an early metal's d and 0.7 for a metal's p."}, "notes": ["Our DFT code projects the states on free atoms' orbitals, made orthogonal by Löwdin's method, and our own script averages over energy, so counts and shares are approximate.", "A shell's centre is the mean energy of the middle 80% of its filled states, over all its element's atoms, and its marks are the means around their 10% and 90% points. Its count includes its share of the bonds, so a formally empty shell has one too.", "What a shell has below the lowest energy that is counted, as in the 2s bands of N, O and F, is left out, so its count can be short.", "Energies are from the valence-band top, and states are counted down to −12 eV. A shell may have gaps between its marks, so its centre is a mean and needn't be a level. Weight in a distant band can pull a mark far out, and the centre too.", "The shares of the highest filled and the lowest empty state are means over any states that are degenerate with them. Those within 0.3 eV can differ, since a flatter band nearby can outweigh that state.", "The rest of the states lies in shells that aren't named, such as most elements' outer s, or in no orbital, as between the atoms.", "The remaining notes are on the crystal's structure and ground state.", "In a crystal of molecules, the gap in r²SCAN+rVV10 was typically 35 to 45% narrower than by G₀W₀ in our tests."], "structure": {"cell": {"a": 4.928, "b": 3.247, "c": 6.503}, "sites": [["F", "8f", 0, 0.0958, 0.0965]], "relaxed_in": "r²SCAN+rVV10", "starting_structure": "a calculated one from the Materials Project"}, "values": {"filled_shells": {"F 2p": {"electrons_per_atom": 4.9, "centre_eV": -2.77, "lower_mark_eV": -6.2, "upper_mark_eV": -0.1}}, "shares_within_0.3_eV_of_the_valence_band_top_percent": {"F 2p": 100}, "shares_within_0.3_eV_of_the_conduction_band_bottom_percent": {"F 2p": 94, "the rest": 6}, "shares_of_the_highest_filled_state_percent": {"F 2p": 100}, "shares_of_the_lowest_empty_state_percent": {"F 2p": 93, "the rest": 7}}, "ground_state": {"method": "r²SCAN+rVV10", "program": "our DFT code", "energy_above_hull_meV_per_atom": 0, "magnetic_order": "none"}, "notes_on_the_results": {"notes": ["The remaining notes are on the crystal's structure and ground state.", "The crystal's relaxation began in space group C2/c with 4 atoms in the primitive cell, and ended within 0.03 Å of the higher symmetry of space group Cmce."]}, "run_times": {"this_property": ["Our DFT code, r²SCAN+rVV10 single point with density of states (4 atoms, 324 k-points, 3,600-point k-mesh for the density of states): 3 s on 16 vCPUs (AMD EPYC)."]}}